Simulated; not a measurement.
{"formula": "Sc0.75Dy0.25AlO3", "space_group": "Pnma", "property": "random alloy", "of": {"alloy": "Sc1-xDyxAlO3", "x": 0.25}, "method": {"name": "r²SCAN on a special quasirandom cell of 120 atoms, at 0 K and without the entropy of mixing; the gap is HSE06's without spin–orbit coupling, self-consistent on one k-point, plus what a dense mesh adds in the end members, and with degenerate band edges averaged", "program": "Our DFT code, and icet 4.0 for the arrangement", "known_error": "In our tests on 19 crystals other than halides to which it gave over 6 eV, HSE06 missed the measured gap, mostly an edge of absorption, by 0.65 eV on average, and was usually too narrow; in 15 alloys, mostly of tetrahedral semiconductors, its bowing was 0.2 eV off on average."}, "notes": ["A point with no name holds a band edge of an end member, and in the alloy may lie on a valley's slope.", "Real 4f levels can lie within the gap, and absorb light below it.", "In our tests two codes' mixing energies differed by up to 1.3 meV per atom, which here would be 0.03 eV in the interaction parameter.", "Holding 4f in the core leaves false steps in volume: in our tests on insulators it was about 2% too large with Pr or Nd and 1 to 2% too small with Dy to Tm, against about 0.5% too large with La, Y or Lu. So the end members' difference in size, and the mixing energy that comes from it, can be far off where that difference is small.", "Dy is calculated as trivalent, with its 4f electrons held in the core, so their moment and levels are left out. Its PAW file is pslibrary's, regenerated with an added f projector that was set by agreement with VASP.", "Holding 4f in the core leaves false steps in formation energy from one lanthanide to the next. In our tests against measurement, and relative to La₂O₃, the sesquioxides in plain r²SCAN are bound too weakly by 0.4 eV for each Pr, 0.25 for Nd and 0.1 for Sm, and too strongly by up to 0.1 for Tb to Er and 0.2 for Tm. Gd's and Lu's, with 4f in the valence, are 0.15 and 0.2 too weak on that scale. The steps are smaller in alloys. A frozen 4f shell overstates the lanthanides' contraction. In our r²SCAN tests against measured cells, insulators' volumes were typically 2% too large with Pr or Nd and 1 to 2% too small with Dy to Tm, against 0.5% too large with Y, La or Lu.", "Coordinates of k are in the reciprocal axes of the conventional cell."], "caution": "Some of these results are doubtful; see the notes after them.", "structure": {"cell": {"a": 5.257, "b": 7.256, "c": 4.993}, "sites": [[{"Sc": 0.75, "Dy": 0.25}, "4c", 0.0661, 0.25, 0.4802], ["Al", "4a", 0, 0, 0], ["O", "4c", 0.4614, 0.25, 0.6122], ["O", "8d", 0.1976, 0.5579, 0.6954]], "relaxed_in": "r²SCAN", "starting_structure": "one between the relaxed ScAlO3 and DyAlO3, both begun in the structure of ScAlO3, which is a measured one from the Crystallography Open Database"}, "values": {"band_gap_eV": 6.56, "band_gap_with_spin_orbit_eV": null, "gap_type": "indirect", "valence_top_at": "Γ", "conduction_bottom_at": "near k = (0, 0, 0.43)", "least_direct_gap_eV": 6.77, "gaps_to_the_conduction_edge_at_other_points_eV": {"zone-boundary point k = (0, 0.5, 0.5)": 6.66, "near k = (0, 0, 0.27)": 6.66, "near k = (0, 0.43, 0)": 6.68, "near k = (0, 0, 0.13)": 6.74, "near k = (0.33, 0, 0)": 6.75, "zone-boundary point k = (0.5, 0, 0)": 6.77}, "bowing_at_this_x_eV": 1.67, "end_members_gaps_in_this_structure_eV": {"ScAlO3": 6.57, "DyAlO3": 7.46}, "mixing_energy_meV_per_atom": 13.2, "interaction_parameter_eV_per_shared_site": 0.352, "formation_energy_eV_per_atom": -3.581, "density_g_per_cm3": 5.21, "volume_Å3_per_atom": 9.52, "volume_above_vegards_law_percent": 0.3}, "ground_state": {"method": "r²SCAN", "program": "our DFT code", "energy_above_hull_meV_per_atom": 30}, "notes_on_the_results": {"notes": ["Those differ slightly, which adds to the error of any difference between the runs, and can by itself fail a check.", "The gap with spin–orbit coupling isn't given, since our DFT code can't add it with the PAW data that hold the 4f electrons of Dy in the core.", "The bowing is of the gap from Γ to near k = (0, 0, 0.43), which is 6.57 eV in ScAlO3 and 7.77 in DyAlO3.", "Among measured and predicted phases the hull is of Sc3AlO6 (R-3), Dy3Al5O12 (Ia-3d) and Al2O3 (R-3c), and lies 17 meV per atom below the end members in this structure, from which the mixing energy is taken.", "The structure is the supercell's average, in ScAlO3's symmetry, and the atoms lie up to 0.16 Å from its sites. A learned potential took the relaxation's first steps, and DFT finished it.", "The formation energy is relative to hcp Sc (ferromagnetic in r²SCAN, unlike the real metal; the moments lower that metal by about 40 meV per Sc atom), hcp Dy (taken without spin, though weak 5d moments would lower that metal by about 20 meV per atom in r²SCAN with 4f frozen), fcc Al and O₂ molecules."]}, "run_times": {"this_property": ["Our DFT code, r²SCAN single point, 2 runs (20 atoms): 8 s (216 k-points) and 9 s (72 k-points, spin-polarised) on 4 vCPUs (AMD EPYC).", "Our DFT code, r²SCAN relaxation (20 atoms, 72 k-points, 5 steps): 8 s on 4 vCPUs (AMD EPYC 9R45).", "Our DFT code, r²SCAN single point with band energies, 2 runs (20 atoms, 72 k-points): 10 s (bands at 30 k-points) and 27 s (bands at 91 k-points) on 4 vCPUs (Intel Xeon).", "The learned potential PET-OMat, first guess at the structure, which DFT may not use (20 atoms): 14 s on 4 vCPUs (Intel Xeon).", "Our DFT code, r²SCAN single point, 5 runs (20 atoms): from 11 s (48 k-points) to 26 s (200 k-points) on 4 vCPUs (Intel Xeon), summing to 1.7 min.", "Our DFT code, r²SCAN relaxation, 2 runs (5 steps): 6 s (20 atoms, 54 k-points) and 73 s (120 atoms, 2×2×2 k-mesh) on 16 vCPUs (Intel Xeon).", "Our DFT code, r²SCAN relaxation (20 atoms, 36 k-points, 5 steps): 18 s on 4 vCPUs (Intel Xeon).", "Our DFT code, r²SCAN single point with band energies, 2 runs: 6 s (20 atoms, 54 k-points, bands at 80 k-points) and 23 s (120 atoms, 1 k-point, bands at 8 k-points) on 16 vCPUs (Intel Xeon).", "Our DFT code, r²SCAN single point with band energies (20 atoms, 54 k-points, bands at 12 k-points): 14 s on 4 vCPUs (Intel Xeon).", "The learned potential PET-OMat, relaxations of the shaken end members, with the choice of their supercell (120 atoms): 32 s on 4 vCPUs (Intel Xeon).", "Our DFT code, HSE06 single point with band energies, 2 runs (20 atoms, bands at 9 k-points): 19 s (36 k-points) and 19 s (6 k-points) on 16 vCPUs (Intel Xeon).", "Our DFT code, HSE06 single point with band energies, 2 runs (20 atoms, bands at 9 k-points): 1.9 min (24 k-points) and 4.4 min (6 k-points) on 16 vCPUs (Intel Xeon).", "icet and the learned potential PET-OMat, search for a special quasirandom structure, and its relaxation to start DFT from (120 atoms): 38 s on 4 vCPUs (Intel Xeon).", "Our DFT code, HSE06 single point with unfolded bands (120 atoms, 1 k-point, bands at 8 k-points): 28 min on 16 vCPUs (Intel Xeon).", "Together these used 10 vCPU-hours.", "Its runs, timed or not, include those on its pure end members."]}}